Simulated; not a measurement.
{"material": "amorphous Nb₄₇Ti₃₄Te₁₉ oxide", "family": "optical oxide films and glasses", "design": {"base": "Nb", "second": "Ti", "second_percent": 34, "third": "Te", "third_percent": 19, "fourth": null, "fourth_percent": 0}, "nominal_atomic_percent": {"Nb": 14.53, "O": 69.09, "Te": 5.87, "Ti": 10.51}, "method": "One cell of this glass, which learned potentials quenched from the melt and DFT then relaxed. One cell's values scatter about the glass's. Springs kept the hot anions from pairing. So fast a quench leaves more disorder than a real glass has, and the composition may really crystallise or unmix. VASP then calculated the cells in r²SCAN+rVV10 at one k-point, without spin. A cell counts as relaxed if no force is over 0.15 eV/Å. A learned potential proposes how the ions follow a strain or a field, and directions in which it slides are pinned. That can leave one cell's modulus a fifth too high. The moduli are Voigt's averages, an upper bound. Neighbours are counted within 1.32 times the cation's usual distance to its three nearest anions, and their means are over the cations. The mean bond length averages each kind of bond's median. The formation energy is from the elements' crystals and molecules, whose runs had their own cutoff and k-meshes, with no correction. The electrons' responses are plain r²SCAN's. The spectrum is of independent electrons on a finer mesh, with the empty bands raised by HSE06's shift. Tauc's line is fitted where α is 30,000 to 200,000 per cm, and no gap is given where it ends well below the cells' lowest transitions. The index is at 633 nm, from ε∞ in a finite field, with that spectrum's dispersion.", "check_against_measurements": {"summary": "Against measurements on dense films and bulk glasses of oxides and oxynitrides, this method's mean error, and its root-mean-square error in a change, were: density 1% low and 5% (45 cases); Young's modulus 18% low and 21% (29 cases); index 1% high and 3% (34 cases); dielectric constant κ 3% low and 37% (76 cases); Tauc gap 13% low and 23% (31 cases, and 1 with no value). Over amorphous materials of all sorts, they were 1% high and 2% for 50 bond lengths, and 1% high and 13% for 53 coordination numbers. No formation energy or thermal conductivity was compared.", "properties": {"density": {"bar": "met", "least_change_taken_as_resolved": "12%"}, "Young's modulus": {"bar": "missed, with an error in a change of 21% (23% among films), against a bar of 11% and 64% for predicting no change", "least_change_taken_as_resolved": "26%"}, "refractive index": {"bar": "missed, with an error in a change of 4.1% among films, against a bar of 3.5% and 19% for predicting no change", "least_change_taken_as_resolved": "7%"}, "dielectric constant κ": {"bar": "missed, with an error in a change of 37% (45% among films), against a bar of 15% and 90% for predicting no change", "least_change_taken_as_resolved": "57%"}, "Tauc gap": {"bar": "missed, with an error in a change of 23%, against a bar of 9% and 39% for predicting no change", "least_change_taken_as_resolved": "26%"}, "mean bond length": {"bar": "missed, with an error in a change of 2.7% among films, against a bar of 2% and 22% for predicting no change", "least_change_taken_as_resolved": "4%"}, "mean coordination number": {"bar": "missed, with an error in a change of 13% (15% among films), against a bar of 10% and 69% for predicting no change", "least_change_taken_as_resolved": "17%"}}}, "atoms_in_the_cell": {"Nb": 16, "O": 72, "Te": 5, "Ti": 11}, "density_g_per_cm3": 4.054, "youngs_modulus_gpa": 64.997, "mean_coordination": 5.312, "mean_bond_length_angstrom": 1.961, "formation_energy_ev_per_atom": -2.713, "static_dielectric_constant": 19.073, "refractive_index": 2.134, "tauc_gap_ev": 4.051, "bulk_modulus_gpa": 38.162, "shear_modulus_gpa": 26.723, "electronic_dielectric_constant": 4.313, "hse06_gap_between_levels_at_gamma_ev": 4.097, "failures": [], "structure_from_the_learned_potential": {"cubic_cell_side_angstrom": 11.479, "positions_angstrom": {"Nb": [[3.027, 6.474, 4.019], [9.523, 9.798, 6.278], [8.9, 10.899, 2.839], [5.795, 3.315, 8.405], [2.665, 0.922, 5.641], [0.79, 3.723, 5.227], [4.965, 6.043, 6.499], [10.466, 5.226, 0.985], [9.338, 3.471, 7.084], [5.312, 0.217, 4.038], [1.786, 1.135, 11.469], [0.153, 7.083, 6.264], [10.833, 2.459, 2.191], [8.495, 6.57, 7.245], [7.282, 0.934, 6.882], [2.522, 10.835, 8.443]], "O": [[4.035, 1.71, 4.705], [1.756, 9.197, 8.598], [2.731, 4.947, 0.023], [6.588, 10.705, 7.563], [4.997, 4.206, 6.911], [0.063, 5.624, 2.686], [8.327, 8.452, 6.516], [9.16, 9.199, 10.93], [9.824, 6.549, 10.966], [7.056, 4.074, 9.547], [4.275, 10.909, 9.643], [4.694, 6.902, 0.015], [6.626, 6.671, 6.509], [1.256, 9.843, 3.103], [10.292, 7.265, 7.589], [0.478, 5.278, 9.535], [4.338, 3.519, 9.532], [0.305, 1.107, 1.123], [7.765, 6.741, 8.981], [8.638, 0.035, 1.004], [6.002, 1.506, 8.353], [9.067, 1.463, 7.602], [1.325, 2.447, 10.236], [2.203, 10.305, 6.057], [8.708, 5.093, 6.11], [9.151, 9.171, 2.11], [2.337, 7.24, 10.011], [9.437, 6.687, 2.003], [5.428, 4.406, 0.72], [6.367, 1.217, 5.311], [3.529, 0.628, 7.271], [9.347, 4.953, 8.404], [2.73, 8.564, 1.098], [0.887, 0.618, 4.79], [1.824, 2.62, 6.245], [9.705, 4.092, 10.809], [7.433, 3.016, 6.949], [9.793, 1.19, 3.033], [10.18, 0.521, 10.143], [7.22, 11.066, 3.407], [0.212, 3.761, 0.686], [0.06, 5.173, 6.201], [1.57, 6.892, 7.45], [4.705, 5.822, 4.573], [0.652, 6.685, 0.404], [10.412, 2.971, 5.672], [4.94, 10.304, 2.267], [11.411, 9.133, 6.086], [3.535, 2.032, 0.338], [2.925, 11.393, 1.322], [9.948, 10.533, 7.929], [0.921, 0.378, 7.968], [0.562, 3.004, 3.443], [7.045, 10.976, 10.174], [1.861, 11.233, 10.302], [2.204, 4.843, 4.664], [5.454, 10.065, 5.171], [8.443, 11.26, 5.835], [5.328, 1.366, 2.407], [7.583, 5.903, 0.222], [6.884, 8.13, 1.001], [3.56, 8.448, 3.793], [9.549, 3.851, 2.015], [3.443, 10.981, 4.184], [4.038, 9.392, 7.606], [10.196, 10.286, 4.321], [1.22, 7.284, 4.556], [3.085, 6.242, 2.239], [4.402, 6.585, 8.287], [10.116, 7.107, 4.777], [10.819, 2.809, 8.471], [3.584, 7.495, 6.074]], "Te": [[4.803, 0.277, 0.961], [5.799, 9.922, 9.08], [0.311, 7.111, 10.047], [10.977, 7.392, 3.143], [5.995, 6.259, 1.242]], "Ti": [[4.004, 3.791, 11.312], [8.36, 5.304, 10.031], [3.839, 9.399, 5.484], [3.028, 7.771, 8.114], [11.378, 3.643, 10.025], [8.621, 7.943, 0.727], [2.981, 9.684, 2.428], [10.665, 0.743, 8.446], [2.862, 6.815, 0.347], [0.645, 10.349, 4.703], [8.775, 10.934, 10.808]]}}, "structure_relaxed_by_dft": {"cubic_cell_side_angstrom": 11.592, "positions_angstrom": {"Nb": [[2.971, 6.485, 4.113], [9.628, 9.923, 6.33], [8.948, 11.083, 2.875], [6.071, 3.346, 8.48], [2.653, 0.906, 5.643], [0.713, 3.752, 5.368], [5.033, 6.16, 6.602], [10.585, 5.388, 0.956], [9.305, 3.568, 7.377], [5.333, 0.183, 4.066], [1.823, 1.095, 0.042], [0.16, 7.196, 6.331], [10.919, 2.587, 2.182], [8.58, 6.698, 7.31], [7.368, 0.95, 6.875], [2.505, 10.998, 8.53]], "O": [[4.041, 1.679, 4.721], [1.853, 9.309, 8.757], [2.781, 4.93, 0.006], [6.66, 10.837, 7.584], [5.134, 4.367, 7.142], [0.075, 5.777, 2.665], [8.396, 8.595, 6.559], [9.296, 9.401, 11.016], [9.576, 6.628, 11.243], [7.733, 3.813, 9.225], [4.327, 11.072, 9.645], [4.751, 6.8, 0.242], [6.673, 6.83, 6.539], [1.263, 9.932, 3.108], [10.37, 7.473, 7.579], [0.714, 5.197, 9.512], [4.932, 3.709, 9.909], [0.344, 1.201, 1.172], [7.778, 6.743, 9.003], [8.609, 0.031, 1.002], [6.035, 1.542, 8.345], [9.071, 1.509, 7.795], [1.423, 2.454, 10.411], [2.156, 10.429, 6.057], [8.649, 5.139, 6.287], [9.215, 9.357, 2.158], [2.483, 7.276, 10.141], [9.545, 6.829, 2.054], [5.241, 4.289, 1.181], [6.364, 1.158, 5.326], [3.487, 0.618, 7.29], [9.647, 5.201, 8.464], [2.725, 8.55, 1.141], [0.884, 0.648, 4.766], [1.804, 2.614, 6.281], [9.959, 4.295, 10.89], [7.476, 2.973, 6.815], [9.831, 1.267, 2.922], [10.263, 0.518, 10.269], [7.249, 11.194, 3.432], [0.208, 3.797, 0.717], [0.125, 5.322, 6.288], [1.464, 7.081, 7.721], [4.676, 5.916, 4.696], [0.593, 6.606, 0.221], [10.502, 3.109, 6.03], [4.942, 10.321, 2.28], [11.494, 9.265, 6.067], [3.61, 1.954, 0.293], [2.957, 11.44, 1.319], [10.04, 10.706, 7.954], [0.887, 0.388, 8.103], [0.376, 3.115, 3.591], [7.079, 11.099, 10.224], [1.878, 11.361, 10.401], [2.136, 4.882, 4.737], [5.45, 10.138, 5.193], [8.571, 11.431, 5.863], [5.311, 1.276, 2.395], [7.203, 5.323, 11.419], [7.132, 7.847, 0.719], [3.543, 8.488, 3.846], [9.658, 4.0, 1.99], [3.45, 11.058, 4.202], [4.033, 9.555, 7.575], [10.275, 10.464, 4.339], [1.213, 7.381, 4.64], [2.973, 6.239, 2.322], [4.494, 6.809, 8.365], [10.212, 7.125, 4.843], [10.858, 2.821, 8.736], [3.494, 7.562, 6.177]], "Te": [[4.837, 0.163, 0.967], [5.863, 10.096, 9.105], [0.609, 7.049, 9.91], [11.046, 7.486, 3.212], [6.19, 6.044, 1.228]], "Ti": [[4.083, 3.749, 11.544], [8.521, 5.381, 10.099], [3.815, 9.502, 5.501], [3.114, 7.949, 8.098], [0.029, 3.664, 10.185], [8.841, 8.147, 0.725], [2.996, 9.697, 2.457], [10.718, 0.8, 8.578], [2.924, 6.761, 0.457], [0.611, 10.484, 4.681], [8.811, 11.105, 10.914]]}}, "run_times": ["melt and quench on the learned potential PET-MAD-S 1.6 (with VASP's single points, to correct its pressure), 6 runs (97 to 104 atoms): 7,388 to 17,215 s each on 4 vCPUs (AMD EPYC).", "r²SCAN+rVV10 relaxation in VASP, 6 runs (97 to 104 atoms): 583 to 4,071 s each on 16 vCPUs (AMD EPYC, Intel Xeon).", "r²SCAN response to a field in VASP, 4 runs (97 to 104 atoms): 2,131 to 4,624 s each on 16 vCPUs (AMD EPYC).", "r²SCAN+rVV10 force constants in VASP, 4 runs (97 to 104 atoms): 590 to 1,113 s each on 16 vCPUs (AMD EPYC, Intel Xeon).", "r²SCAN+rVV10 elastic constants in VASP, 6 runs (97 to 104 atoms): 999 to 2,283 s each on 16 vCPUs (AMD EPYC, Intel Xeon).", "HSE06 levels in VASP, 4 runs (97 to 104 atoms): 228 to 424 s each on 16 vCPUs (AMD EPYC, Intel Xeon).", "r²SCAN optical spectrum in VASP, 4 runs (97 to 104 atoms): 724 to 1,041 s each on 16 vCPUs (AMD EPYC, Intel Xeon).", "r²SCAN response to a field in VASP (again, by damped steps, as the Born charges had missed their sum rule) (100 atoms): 7,016 s on 16 vCPUs (AMD EPYC)."]}